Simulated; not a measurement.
{"material": "amorphous La₀.₈Ti₀.₂O₁.₆ on GaN", "family": "amorphous insulators on GaN and silicon carbide", "design": {"channel": "GaN", "host": "La", "guest": "Ti", "share": 0.2, "nitrogen": 0}, "what": "one cell of amorphous La₀.₈Ti₀.₂O₁.₆", "formula": "La28Ti7O56", "method": "Quenched from the melt with the learned potential PET-MAD, which also gave the vibrations, and relaxed with its cell in r²SCAN (our DFT code). The gap with vibrations is from one snapshot, so its difference from the gap at rest is noisy. A gap is at Γ. It passes over one filled level for every 20 anions, and up to as many empty ones that are spread over fewer than ten atoms. The optical permittivity is from r²SCAN in VASP.", "check_against_measurements": {"summary": "Barriers for holes were compared with 18 photoemission values from three groups, mostly of simple oxides on GaN. A change of insulator within one group's values was 0.63 eV off, against 1.03 eV for predicting no change, but among the metal oxides alone it was hardly better than predicting no change. Barriers for electrons failed the same check (1.6 eV off, no better than no change), and oxynitrides, the interface's own dipole and the other properties are unchecked.", "properties": {"barrier for holes": {"bar": "missed, with an error in a change of 0.63 eV, where 0.5 was allowed and predicting no change gives 1.03", "least_change_taken_as_resolved": "0.65 eV"}}, "failed": {"barrier for electrons": "an error in a change of 1.63 eV, against a bar of 0.50 and 1.60 for predicting no change"}}, "known_limit": "Against 12 measured cases on GaN and SiC, ten of this method's conduction edges were within about 0.8 eV, as often high as low. MgO's was about 3 eV too low, and that of an oxide of Al and Ti 1.5 eV too high. So a change in the barrier for electrons between insulators was no better than predicting none.", "caveats": ["By our own rule, a cell is partly crystallised if its cations' strongest Bragg peak is over half a perfect crystal's. Glassy ones have 0.15 to 0.4 of it, and some lie between.", "The hybrid's gaps of these glasses can miss those of real films by about 2 eV either way. Silica's is 9.9 eV against a measured 8.9 (Afanas'ev and Stesmans, 2000), and MgO's barriers on GaN are 2.3 eV for holes and 0.1 for electrons, against a measured 1.2 and 2.8 (Supardan and colleagues, 2019)."], "quench_ps": 14.1, "partly_crystallised": false, "density_g_cm3": 5.731, "optical_permittivity_zz": 4.265, "gap_ev": {"r2scan": 3.978, "hse06": 5.034, "dielectric_dependent_pbe0": 5.646, "dielectric_dependent_pbe0_with_vibrations": 5.655}, "cations": {"La": {"anions_around": 6.679, "median_bond_angstrom": 2.487}, "Ti": {"anions_around": 4.714, "median_bond_angstrom": 1.842}}, "largest_force_left_ev_angstrom": 0.029, "structure_from_learned_potential": {"lattice_angstrom": [[11.398, 0.0, 0.0], [0.0, 11.398, 0.0], [0.0, 0.0, 11.398]], "sites_fractional": [["O", 0.3704, 0.1211, 0.6824], ["La", 0.1726, 0.8905, 0.3706], ["O", 0.1391, 0.087, 0.2584], ["O", 0.9724, 0.7039, 0.7196], ["La", 0.628, 0.5475, 0.6801], ["Ti", 0.7773, 0.4319, 0.1497], ["O", 0.3289, 0.4858, 0.4535], ["O", 0.6144, 0.3586, 0.4975], ["La", 0.4625, 0.3517, 0.0639], ["O", 0.4621, 0.8324, 0.0044], ["La", 0.3654, 0.3301, 0.6139], ["La", 0.3031, 0.5274, 0.8527], ["O", 0.6775, 0.0656, 0.2471], ["O", 0.6529, 0.111, 0.516], ["Ti", 0.4824, 0.807, 0.8482], ["La", 0.8767, 0.733, 0.5343], ["O", 0.1052, 0.4529, 0.9329], ["La", 0.8263, 0.4119, 0.4234], ["O", 0.9271, 0.2269, 0.3656], ["O", 0.7389, 0.5828, 0.5042], ["O", 0.3449, 0.2291, 0.2051], ["O", 0.1719, 0.3091, 0.3638], ["La", 0.3338, 0.6686, 0.569], ["O", 0.0026, 0.756, 0.3757], ["O", 0.2301, 0.8728, 0.1715], ["La", 0.8195, 0.7437, 0.8534], ["La", 0.8998, 0.0384, 0.7467], ["O", 0.9684, 0.899, 0.8871], ["O", 0.4292, 0.5094, 0.6881], ["Ti", 0.6747, 0.2502, 0.5957], ["O", 0.1685, 0.685, 0.9521], ["La", 0.1652, 0.2175, 0.8697], ["La", 0.5148, 0.1311, 0.8385], ["O", 0.7487, 0.8527, 0.428], ["La", 0.5716, 0.5844, 0.3672], ["O", 0.1842, 0.6082, 0.6969], ["O", 0.7109, 0.3405, 0.257], ["La", 0.1397, 0.8017, 0.7801], ["O", 0.7401, 0.8131, 0.0454], ["O", 0.3522, 0.7456, 0.7864], ["O", 0.1344, 0.0382, 0.7336], ["O", 0.826, 0.2876, 0.6007], ["Ti", 0.3279, 0.3896, 0.3245], ["La", 0.0171, 0.4903, 0.7148], ["O", 0.2522, 0.8726, 0.5883], ["O", 0.6613, 0.4412, 0.0301], ["O", 0.6068, 0.2918, 0.7365], ["O", 0.4947, 0.6947, 0.2279], ["O", 0.5329, 0.7058, 0.5495], ["La", 0.803, 0.3196, 0.8731], ["O", 0.2, 0.0949, 0.4929], ["La", 0.0412, 0.2243, 0.5398], ["La", 0.8815, 0.7352, 0.1958], ["O", 0.2542, 0.7085, 0.3708], ["O", 0.3636, 0.3161, 0.8865], ["O", 0.7276, 0.5894, 0.2156], ["O", 0.5295, 0.9357, 0.7687], ["O", 0.2627, 0.0478, 0.9697], ["O", 0.1748, 0.3344, 0.6764], ["La", 0.1066, 0.5582, 0.3565], ["La", 0.0346, 0.2778, 0.1946], ["O", 0.2501, 0.4772, 0.2143], ["O", 0.3661, 0.0251, 0.3299], ["La", 0.5602, 0.2087, 0.3282], ["La", 0.5993, 0.6534, 0.0578], ["La", 0.3874, 0.0057, 0.1151], ["La", 0.6097, 0.898, 0.5678], ["O", 0.8068, 0.5124, 0.779], ["La", 0.3048, 0.6829, 0.1534], ["O", 0.384, 0.2511, 0.4278], ["O", 0.9492, 0.038, 0.5472], ["O", 0.0443, 0.1624, 0.0257], ["La", 0.8416, 0.0306, 0.37], ["O", 0.741, 0.1132, 0.8715], ["O", 0.9297, 0.4647, 0.2511], ["Ti", 0.268, 0.1523, 0.3353], ["O", 0.4173, 0.5536, 0.0175], ["O", 0.7714, 0.858, 0.6799], ["O", 0.9051, 0.9466, 0.1836], ["O", 0.9692, 0.2371, 0.7806], ["O", 0.91, 0.629, 0.0044], ["La", 0.7372, 0.0167, 0.0647], ["O", 0.6015, 0.6949, 0.8378], ["La", 0.0819, 0.9743, 0.0608], ["O", 0.9894, 0.5008, 0.5158], ["O", 0.0798, 0.6447, 0.1659], ["Ti", 0.2516, 0.0293, 0.6286], ["O", 0.8712, 0.3345, 0.0631], ["O", 0.5362, 0.1415, 0.0383], ["Ti", 0.0609, 0.5862, 0.0172], ["O", 0.4815, 0.4133, 0.2708]]}, "structure_after_r2scan": {"lattice_angstrom": [[11.494, -0.118, -0.201], [-0.118, 11.023, -0.214], [-0.201, -0.214, 11.719]], "sites_fractional": [["O", 0.358, 0.1258, 0.6979], ["La", 0.1739, 0.8884, 0.3668], ["O", 0.1471, 0.0802, 0.2518], ["O", 0.978, 0.7047, 0.7078], ["La", 0.6313, 0.5433, 0.6613], ["Ti", 0.7628, 0.4289, 0.1572], ["O", 0.2851, 0.4806, 0.4705], ["O", 0.6222, 0.3596, 0.5133], ["La", 0.4647, 0.3548, 0.0819], ["O", 0.5286, 0.8858, 0.9778], ["La", 0.3511, 0.3267, 0.6118], ["La", 0.314, 0.5304, 0.8554], ["O", 0.6688, 0.0506, 0.2399], ["O", 0.6317, 0.1045, 0.5075], ["Ti", 0.5022, 0.819, 0.8342], ["La", 0.8865, 0.7636, 0.5345], ["O", 0.1262, 0.4434, 0.9318], ["La", 0.8129, 0.4033, 0.4271], ["O", 0.9178, 0.2172, 0.3564], ["O", 0.7515, 0.593, 0.4999], ["O", 0.3479, 0.2537, 0.2213], ["O", 0.1636, 0.2906, 0.3723], ["La", 0.3322, 0.6642, 0.5753], ["O", 0.0019, 0.7558, 0.3701], ["O", 0.2358, 0.8588, 0.1764], ["La", 0.8311, 0.7354, 0.8452], ["La", 0.9028, 0.0454, 0.7468], ["O", 0.978, 0.9045, 0.8806], ["O", 0.4321, 0.507, 0.6883], ["Ti", 0.6716, 0.2397, 0.6002], ["O", 0.1744, 0.6901, 0.9559], ["La", 0.1681, 0.2187, 0.8738], ["La", 0.505, 0.1359, 0.8521], ["O", 0.726, 0.8355, 0.416], ["La", 0.6002, 0.6606, 0.3542], ["O", 0.1889, 0.6044, 0.7067], ["O", 0.6743, 0.3516, 0.2555], ["La", 0.148, 0.8064, 0.7885], ["O", 0.7617, 0.7995, 0.0304], ["O", 0.3621, 0.7496, 0.8064], ["O", 0.1231, 0.0446, 0.7239], ["O", 0.8253, 0.2567, 0.5942], ["Ti", 0.3294, 0.4045, 0.3356], ["La", 0.0171, 0.4814, 0.7134], ["O", 0.2486, 0.8674, 0.6006], ["O", 0.6575, 0.4438, 0.0295], ["O", 0.6123, 0.2795, 0.7402], ["O", 0.4973, 0.7534, 0.1988], ["O", 0.5293, 0.7075, 0.5425], ["La", 0.7968, 0.3249, 0.8844], ["O", 0.2117, 0.0894, 0.4895], ["La", 0.0403, 0.218, 0.5246], ["La", 0.8947, 0.7242, 0.1789], ["O", 0.255, 0.7054, 0.3802], ["O", 0.3709, 0.3126, 0.9007], ["O", 0.7244, 0.6061, 0.2002], ["O", 0.5222, 0.9455, 0.7441], ["O", 0.2655, 0.0207, 0.9708], ["O", 0.167, 0.3226, 0.6801], ["La", 0.0941, 0.5517, 0.3677], ["La", 0.03, 0.2774, 0.198], ["O", 0.218, 0.4614, 0.2331], ["O", 0.3819, 0.0382, 0.3221], ["La", 0.5502, 0.1857, 0.3308], ["La", 0.5984, 0.6656, 0.0456], ["La", 0.3993, 0.9757, 0.117], ["La", 0.6116, 0.9038, 0.5718], ["O", 0.8039, 0.5092, 0.7688], ["La", 0.3093, 0.6585, 0.1807], ["O", 0.3902, 0.2689, 0.429], ["O", 0.9421, 0.0052, 0.5326], ["O", 0.0641, 0.1691, 0.0331], ["La", 0.8351, 0.017, 0.3548], ["O", 0.7425, 0.1091, 0.8797], ["O", 0.9069, 0.4696, 0.2595], ["Ti", 0.2673, 0.1593, 0.3326], ["O", 0.4146, 0.5577, 0.0295], ["O", 0.7756, 0.8651, 0.6806], ["O", 0.909, 0.9453, 0.18], ["O", 0.9616, 0.2497, 0.8], ["O", 0.9262, 0.6128, 0.9846], ["La", 0.7266, 0.0092, 0.0555], ["O", 0.6101, 0.6975, 0.8244], ["La", 0.0907, 0.9703, 0.0628], ["O", 0.9954, 0.452, 0.5166], ["O", 0.0827, 0.6294, 0.1625], ["Ti", 0.244, 0.0301, 0.6308], ["O", 0.8508, 0.3161, 0.0812], ["O", 0.5269, 0.1495, 0.0501], ["Ti", 0.0757, 0.5798, 0.012], ["O", 0.4495, 0.4952, 0.2843]]}, "run_times": ["r²SCAN and HSE06 on the channel's crystal in our DFT code (4 atoms): 11 s on 16 vCPUs (Intel Xeon).", "melt, quench and vibrations of the glass with PET-MAD, 6 runs (91 atoms): 893 to 1,368 s each on 4 vCPUs (AMD EPYC, Intel Xeon).", "r²SCAN relaxation of the glass in our DFT code, 6 runs (91 atoms): 183 to 804 s each on 16 vCPUs (AMD EPYC, Intel Xeon).", "levels of the glass in our DFT code, once with HSE06 and twice with dielectric-dependent PBE0, 6 runs (91 atoms): 216 to 385 s each on 16 vCPUs (AMD EPYC).", "melt and quench of the insulator on the channel with PET-MAD, 10 runs (281 atoms): 567 to 2,138 s each on 16 vCPUs (AMD EPYC, Intel Xeon).", "r²SCAN relaxation of the stack in our DFT code, 10 runs (371 atoms): 647 to 1,999 s each on 16 vCPUs (AMD EPYC, Intel Xeon)."]}